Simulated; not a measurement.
{"title": "On α-AlF₃(01-12) at its fivefold site, one Al atom takes 2 Cl in exchange for the surface's halide", "sort": "ligand exchange", "process": "A model of a step in thermal atomic layer etching. Materials and reagents are varied systematically, so this pair needn't be a known or workable etch.", "surface": "α-AlF₃(01-12) at its fivefold site. The reacting atom is one of the top Al atoms, chosen for its low coordination. It starts with 5 F as neighbours, of which no F is terminal.", "notation": "Each energy is that of its equation's right side less the left, so it's negative where energy is released. What isn't in square brackets is a gas.", "series": [{"series": "On fluorides and fluorinated surfaces, a metal atom takes 2 Cl in exchange for the surface's halide", "what_changes": "the surface", "here": "α-AlF₃(01-12) at its fivefold site"}, {"series": "On surfaces of AlF₃, a metal atom takes 2 Cl in exchange for the surface's halide", "what_changes": "the face or the site", "here": "α-AlF₃(01-12) at its fivefold site"}, {"series": "On the fivefold site of the (01-12) face of a trifluoride of corner-sharing octahedra, a metal atom takes 2 Cl in exchange for the surface's halide", "what_changes": "the compound", "here": "AlF₃"}, {"series": "On α-AlF₃(01-12) at its fivefold site, one Al atom takes 2 of an anionic ligand in exchange for the surface's halide", "what_changes": "the ligand", "here": "Cl"}, {"series": "On α-AlF₃(01-12) at its fivefold site, one Al atom takes one Cl after another", "what_changes": "their number", "here": 2}], "method": {"slab": "The slab was cut from the crystal, at r²SCAN+rVV10's lattice, as a stoichiometric and nonpolar one whose ending the learned potential PET-MAD chose. Both its sides were relaxed in r²SCAN+rVV10 before its lowest atoms were held. For this record DFT relaxed all but the 56 held atoms of the slab's 192 (Al₄₈F₁₄₄), in a periodic cell of 13.87 by 13.87 Å at 88° (1.92 nm²) that is 30 Å high.", "dft": "Plane-wave PAW DFT in our DFT code, with a cutoff of 570 eV (around which the plane waves fade out), the Γ point alone, Gaussian smearing of 0.02 eV and a dipole correction. Each gas is one molecule in a box, at the same cutoff. Structures were converged on r²SCAN+rVV10's own forces, to 0.03 eV/Å unless a doubt says otherwise, by our optimiser, in which a learned potential only chooses the next point. Each energy is then a single point with a search for lower electronic states, magnetic ones included. The values in HSE06-D3(BJ), rev-vdW-DF2, RPBE and ωB97M-V are such single points on r²SCAN+rVV10's structures, and not those methods' own minima or saddles. RPBE has no dispersion term, so can put a state that dispersion binds, as it does a large adsorbed molecule, far too high.", "search": "Each changed surface was searched with the potential PET-MAD-S 1.6, learned from r²SCAN without spin, with D3(BJ) added, in 144 to 576 relaxations from random starts, short hot dynamics, ligands placed anew and hops of anions. Only forms in which every ligand is whole and bonded to the reacting atom, and no other metal atom has moved by over 1.6 Å, were counted. Those counts include a deeper search, from new starts and with more moves of anions, for the surface with 2 Cl on its Al atom and 2 F fewer and the surface without its Al atom and 3 F. The vacancy was also searched without the limit on moves. More starts were then made from these states' forms and their relatives' (with other ligands, or more or fewer, on this slab or a like one), and most were first relaxed and ranked with a second learned potential. Such a start led DFT to the given form of [the surface without its Al atom and 3 F, with its other metal atoms free to change sites]. This record's counts and times leave out that ranking, and the starts that weren't kept. Molecules' shapes and spins were searched with the learned potential OrbMol-v2. DFT relaxed the lowest one or few of each, and its own lowest is given. A lower form may exist.", "crystal": "The bulk crystal is AlF₃ in the space group R-3c, relaxed in r²SCAN+rVV10, with a 5×5×5 mesh of k-points."}, "known_errors": ["This sort missed our check against the temperatures at which chlorosilanes and TiCl₄ begin to etch fluoride powders, which tests only an order. Over 17 cases, the energy of an atom's whole removal from one flat face in r²SCAN+rVV10 put 28 of 38 like pairs (74%) in the measured order, where the mark was 75% and chance gives 50%. Those cases rest on seven slabs, and no other ligand or sort of surface was tested.", "A search with twice the effort and another seed led DFT to a form of one of the changed surfaces over 0.1 eV lower in 11 of 46 repeated cases (by up to 1.33 eV). Those repeats were made without any deeper search. On halides, slabs with 1.5 to 2.1 times the atoms changed 12 cases' energies by 0.076 eV on average (2.1% of their mean size), and by at most 0.22. VASP, on the same structures and where it found the same total moments, changed 26 cases' energies by 0.035 eV on average (1.3% of their mean size), and by at most 0.18. A finer k-mesh changed 24 cases' energies by 0.007 eV on average (0.2% of their mean size), and by at most 0.08.", "With two or more ligands on the atom, one search alone can miss a far lower form. ", "Molecules and crystals passed our check of the changes between like cases, against measured or tabulated enthalpies, which include the vibrations that these energies lack. r²SCAN+rVV10's mean errors, with their shares of the enthalpies' mean size, were 0.17 eV (5%) for 19 sublimations of halides, 0.10 eV (9%) for 13 gaseous dimers and adducts, 0.31 eV (33%) for 9 gas reactions that each exchange two to four F for Cl (half of it from InF₃ alone) and 0.33 eV (35%) for 4 reactions that form gaseous acetylacetonates. In the first two groups its values mostly lie above the enthalpies. On r²SCAN+rVV10's structures the four shares were 4, 8, 50 and 52% in HSE06-D3(BJ); 11, 10, 39 and 46% in rev-vdW-DF2; 43, 42, 41 and 53% in RPBE; 4, 5, 35 and 24% in ωB97M-V.", "Energies are electronic ones, extrapolated to no smearing, with no zero-point, thermal or entropy terms and no spin–orbit coupling. They hold for this slab and coverage, and the slab's size wasn't varied for this case.", "These are differences between minima. No barrier was calculated, nor any decomposition of the ligands, and each gas is the one written molecule, though some would condense or form larger ones."], "values": [{"quantity": "energy to take up the last ligand from its acid", "definition": "[the surface with 1 Cl on its Al atom and 1 F fewer] + HCl → [the surface with 2 Cl on its Al atom and 2 F fewer] + HF", "eV": {"r²SCAN+rVV10": 0.52, "HSE06-D3(BJ)": 0.44, "rev-vdW-DF2": 0.54, "RPBE": 0.74, "ωB97M-V": 0.47}, "agreement": "The 4 methods with dispersion agree on the sign, and span 0.10 eV, or 19% of r²SCAN+rVV10's value. RPBE, without dispersion, has the same sign as r²SCAN+rVV10."}, {"quantity": "energy for the atom to leave with its ligands", "definition": "[the surface with 2 Cl on its Al atom and 2 F fewer] → [the surface without its Al atom and 3 F] + AlFCl₂", "eV": {"r²SCAN+rVV10": 4.61, "HSE06-D3(BJ)": 4.2, "rev-vdW-DF2": 3.73, "RPBE": 1.74, "ωB97M-V": 4.46}, "agreement": "The 4 methods with dispersion agree on the sign, and span 0.88 eV, or 19% of r²SCAN+rVV10's value. RPBE, without dispersion, has the same sign as r²SCAN+rVV10."}, {"quantity": "energy for the atom to leave as its plain halide", "definition": "[the starting surface] → [the surface without its Al atom and 3 F] + AlF₃", "eV": {"r²SCAN+rVV10": 5.7, "HSE06-D3(BJ)": 5.23, "rev-vdW-DF2": 4.76, "RPBE": 3.24, "ωB97M-V": 5.46}, "agreement": "The 4 methods with dispersion agree on the sign, and span 0.94 eV, or 16% of r²SCAN+rVV10's value. RPBE, without dispersion, has the same sign as r²SCAN+rVV10."}, {"quantity": "energy of the whole removal from this site", "definition": "[the starting surface] + 2 HCl → [the surface without its Al atom and 3 F] + AlFCl₂ + 2 HF", "eV": {"r²SCAN+rVV10": 6.13, "HSE06-D3(BJ)": 5.54, "rev-vdW-DF2": 5.24, "RPBE": 3.64, "ωB97M-V": 5.89}, "agreement": "The 4 methods with dispersion agree on the sign, and span 0.89 eV, or 15% of r²SCAN+rVV10's value. RPBE, without dispersion, has the same sign as r²SCAN+rVV10."}, {"quantity": "energy of the vacancy's healing", "definition": "[the surface without its Al atom and 3 F] → [the surface without its Al atom and 3 F, with its other metal atoms free to change sites]", "eV": {"r²SCAN+rVV10": -0.71, "HSE06-D3(BJ)": -0.54, "rev-vdW-DF2": -0.72, "RPBE": -0.78, "ωB97M-V": -0.74}, "agreement": "The 4 methods with dispersion agree on the sign, and span 0.20 eV, or 28% of r²SCAN+rVV10's value. RPBE, without dispersion, has the same sign as r²SCAN+rVV10."}, {"quantity": "energy of the whole removal from the bulk crystal", "definition": "[one Al atom's share of the bulk crystal] + 2 HCl → AlFCl₂ + 2 HF", "eV": {"r²SCAN+rVV10": 3.87, "HSE06-D3(BJ)": 3.45, "rev-vdW-DF2": 3.31, "RPBE": 2.21, "ωB97M-V": 3.68}, "agreement": "The 4 methods with dispersion agree on the sign, and span 0.56 eV, or 14% of r²SCAN+rVV10's value. RPBE, without dispersion, has the same sign as r²SCAN+rVV10."}, {"quantity": "dimerisation energy of the product", "definition": "2 AlFCl₂ → (AlFCl₂)₂", "eV": {"r²SCAN+rVV10": -2.11, "HSE06-D3(BJ)": -1.98, "rev-vdW-DF2": -1.8, "RPBE": -1.43, "ωB97M-V": -2.01}, "agreement": "The 4 methods with dispersion agree on the sign, and span 0.31 eV, or 15% of r²SCAN+rVV10's value. RPBE, without dispersion, has the same sign as r²SCAN+rVV10."}, {"quantity": "energy to take up the last ligand from another reagent", "definition": "[the surface with 1 Cl on its Al atom and 1 F fewer] + SiCl₄ → [the surface with 2 Cl on its Al atom and 2 F fewer] + SiFCl₃", "eV": {"r²SCAN+rVV10": -0.02, "HSE06-D3(BJ)": 0.01, "rev-vdW-DF2": 0.06, "RPBE": 0.28, "ωB97M-V": -0.05}, "agreement": "The 4 methods with dispersion disagree on the sign, and span 0.11 eV."}, {"quantity": "energy of the whole removal from this site by that reagent", "definition": "[the starting surface] + 2 SiCl₄ → [the surface without its Al atom and 3 F] + AlFCl₂ + 2 SiFCl₃", "eV": {"r²SCAN+rVV10": 5.04, "HSE06-D3(BJ)": 4.67, "rev-vdW-DF2": 4.28, "RPBE": 2.72, "ωB97M-V": 4.85}, "agreement": "The 4 methods with dispersion agree on the sign, and span 0.76 eV, or 15% of r²SCAN+rVV10's value. RPBE, without dispersion, has the same sign as r²SCAN+rVV10."}], "notes": ["In the search for the surface with 1 Cl on its Al atom and 1 F fewer, the learned potential met a form 0.71 eV below its own lowest, in which a ligand was no longer bonded to the reacting atom, and which DFT didn't calculate. That form was passed over, so the state may be metastable.", "In the search for the surface with 2 Cl on its Al atom and 2 F fewer, the learned potential met a form 0.32 eV below its own lowest, in which a ligand was no longer bonded to the reacting atom, and which DFT didn't calculate. That form was passed over, so the state may be metastable.", "The energies of leaving and removal are to the vacancy at the atom's own site. Adding the energy of healing gives them once its neighbours have moved."], "states": {"about": "All of these are r²SCAN+rVV10's, unless a key names another method. An atom's number is its place in the cell, and a bonded neighbour is any atom within about 1.3 times the sum of the covalent radii. A slab's gap and edges are those of the whole thin slab at its k-points, surface states and underside included, so they aren't the material's own. Where a molecule has no bound empty level, its LUMO is a state of its box. The dipole is the whole cell's, and is positive where its positive end is on top. Numbers differ from state to state. Positions are those of the reacting atom, its ligands and their bonded neighbours, or of the atoms around a vacancy, with the vacuum along +z.", "each": [{"state": "the starting surface", "formula": "Al₄₈F₁₄₄", "bonded_neighbours_Å": {"Al16": "F102 1.73, F103 1.75, F101 1.76, F100 1.76, F104 1.76"}, "bonds_that_tie_it_to_the_surface_Å": {"Al16": [1.73, 1.75, 1.76, 1.76, 1.76]}, "bader_charges_e": {"Al16": 2.66}, "gap_eV": {"r²SCAN+rVV10": 6.76, "HSE06-D3(BJ)": 8.2}, "band_edges_from_the_vacuum_eV": {"r²SCAN+rVV10": {"highest_filled": -10.18, "lowest_empty": -3.42}, "HSE06-D3(BJ)": {"highest_filled": -11.37, "lowest_empty": -3.17}}, "dipole_e_Å": 0.0, "positions_Å": "Al16 10.92 3.88 14.53; F100 12.66 4.09 14.42; F101 10.80 5.52 15.13; F102 10.51 4.20 12.88; F103 9.29 3.56 15.10; F104 11.20 2.14 14.41"}, {"state": "the surface with 1 Cl on its Al atom and 1 F fewer", "formula": "Al₄₈ClF₁₄₃", "other_starts_relaxed_by_dft_lie_higher_by_eV": [0.09, 0.12, 0.33], "bonded_neighbours_Å": {"Al16": "F101 1.74, F103 1.75, F102 1.77, F100 1.78, Cl192 2.20"}, "bonds_that_tie_it_to_the_surface_Å": {"Al16": [1.74, 1.75, 1.77, 1.78]}, "ligands'_bonds_to_metal_atoms_Å": ["Cl: Cl192–Al15 2.36, Cl192–Al16 2.20"], "rise_from_its_starting_place_Å": 0.04, "bader_charges_e": {"Al16": 2.62, "Cl192": -0.79}, "gap_eV": {"r²SCAN+rVV10": 6.6, "HSE06-D3(BJ)": 7.66}, "dipole_e_Å": 0.05}, {"state": "the surface with 2 Cl on its Al atom and 2 F fewer", "formula": "Al₄₈Cl₂F₁₄₂", "other_starts_relaxed_by_dft_lie_higher_by_eV": [0.16], "bonded_neighbours_Å": {"Al16": "F101 1.77, F100 1.80, F103 1.80, F102 1.82, Cl191 2.24, Cl192 2.58"}, "bonds_that_tie_it_to_the_surface_Å": {"Al16": [1.77, 1.8, 1.8, 1.82]}, "ligands'_bonds_to_metal_atoms_Å": ["Cl: Cl191–Al16 2.24, Cl191–Al36 2.34", "Cl: Cl192–Al16 2.58, Cl192–Al45 2.27"], "rise_from_its_starting_place_Å": 0.15, "bader_charges_e": {"Al16": 2.61, "Cl191": -0.8, "Cl192": -0.79, "sum over the ligands": -1.59}, "gap_eV": {"r²SCAN+rVV10": 6.1, "HSE06-D3(BJ)": 7.08}, "band_edges_from_the_vacuum_eV": {"r²SCAN+rVV10": {"highest_filled": -9.32, "lowest_empty": -3.22}, "HSE06-D3(BJ)": {"highest_filled": -10.05, "lowest_empty": -2.97}}, "dipole_e_Å": 0.24, "positions_Å": "Al16 11.19 3.91 14.68; Al36 7.29 3.90 14.93; Al45 14.33 3.85 14.75; F100 12.77 4.22 13.90; F101 10.90 5.62 15.00; F102 10.50 4.08 13.01; F103 11.37 2.13 14.42; Cl191 9.37 3.51 15.93; Cl192 12.96 4.03 16.55"}, {"state": "HCl", "formula": "HCl", "bonded_neighbours_Å": {"H1": "Cl2 1.28"}, "bader_charges_e": {"H1": 0.29, "Cl2": -0.29}}, {"state": "HF", "formula": "HF", "bonded_neighbours_Å": {"H1": "F2 0.92"}, "bader_charges_e": {"H1": 0.72, "F2": -0.72}}, {"state": "the surface without its Al atom and 3 F", "formula": "Al₄₇F₁₄₁", "other_starts_relaxed_by_dft_lie_higher_by_eV": [0.11, 0.18, 0.31], "bonded_neighbours_Å": {"F100": "Al14 1.70", "F101": "Al17 1.64", "Al35": "F176 1.64, F146 1.74, F91 1.78, F103 1.85, F141 1.87", "Al15": "F174 1.64, F98 1.77, F97 1.80, F99 1.82, F137 1.84", "Al17": "F101 1.64, F60 1.76, F114 1.81, F64 1.83, F102 1.83", "Al44": "F179 1.64, F171 1.72, F166 1.77, F167 1.85, F172 1.88", "F99": "Al43 1.78, Al15 1.82", "Al43": "F170 1.73, F168 1.75, F172 1.76, F169 1.77, F99 1.78"}, "gap_eV": {"r²SCAN+rVV10": 6.02, "HSE06-D3(BJ)": 7.42}, "dipole_e_Å": 0.46, "positions_Å": "Al15 11.12 7.30 14.75; Al17 10.87 0.34 14.80; Al35 7.53 3.87 14.70; Al43 14.56 7.33 14.50; Al44 14.53 3.80 14.86; F99 12.89 7.02 15.03; F100 10.51 4.28 12.85; F101 11.01 1.89 15.33"}, {"state": "AlFCl₂", "formula": "AlCl₂F", "bonded_neighbours_Å": {"Al1": "F2 1.63, Cl4 2.06, Cl3 2.06"}, "bader_charges_e": {"Al1": 2.5, "F2": -0.87, "Cl3": -0.81, "Cl4": -0.81}, "homo_lumo_gap_eV": {"r²SCAN+rVV10": 6.73, "HSE06-D3(BJ)": 7.37}, "positions_Å": "Al1 8.07 8.00 8.28; F2 7.46 8.01 6.76; Cl3 8.34 6.20 9.24; Cl4 8.53 9.80 9.18"}, {"state": "AlF₃", "formula": "AlF₃", "bonded_neighbours_Å": {"Al1": "F4 1.63, F3 1.63, F2 1.63"}, "bader_charges_e": {"Al1": 2.6, "F4": -0.87}}, {"state": "the surface without its Al atom and 3 F, with its other metal atoms free to change sites", "formula": "Al₄₇F₁₄₁", "other_starts_relaxed_by_dft_lie_higher_by_eV": [0.34, 0.46, 0.76, 0.89], "bonded_neighbours_Å": {"Al44": "F101 1.77, F100 1.78, F99 1.81, F91 1.90, F102 1.93, F142 1.97", "F102": "Al17 1.89, Al44 1.93", "F99": "Al44 1.81, Al15 1.90", "F100": "Al44 1.78, Al14 1.80", "F101": "Al44 1.77, Al35 1.84", "Al35": "F177 1.63, F175 1.81, F104 1.82, F178 1.83, F101 1.84", "Al16": "F136 1.76, F149 1.78, F105 1.80, F178 1.82, F104 1.82, F103 1.83", "Al33": "F171 1.63, F148 1.77, F147 1.80, F172 1.81, F166 1.89"}, "gap_eV": {"r²SCAN+rVV10": 6.68, "HSE06-D3(BJ)": 8.1}, "dipole_e_Å": 0.27}, {"state": "(AlFCl₂)₂", "formula": "Al₂Cl₄F₂", "bonded_neighbours_Å": {"Al1": "F6 1.80, F2 1.80, Cl4 2.06, Cl3 2.06", "Al5": "F2 1.80, F6 1.80, Cl8 2.06, Cl7 2.06"}, "bader_charges_e": {"Al1": 2.53, "Al5": 2.53, "F6": -0.91, "Cl8": -0.81}}, {"state": "SiCl₄", "formula": "SiCl₄", "bonded_neighbours_Å": {"Si1": "Cl3 2.02, Cl2 2.02, Cl5 2.02, Cl4 2.02"}, "bader_charges_e": {"Si1": 3.03, "Cl5": -0.76}}, {"state": "SiFCl₃", "formula": "SiCl₃F", "bonded_neighbours_Å": {"Si1": "F2 1.57, Cl3 2.01, Cl4 2.01, Cl5 2.01"}, "bader_charges_e": {"Si1": 3.14, "F2": -0.86, "Cl5": -0.76}}]}, "run_times": ["r²SCAN+rVV10 relaxation in our DFT code, with the learned potential PET-MAD choosing the steps, 16 runs (188 to 192 atoms): 56 to 247 s each on 16 vCPUs (AMD EPYC, AMD EPYC 9755, Intel Xeon 6975P-C).", "r²SCAN+rVV10 single point in our DFT code, with a search for lower electronic states, 16 runs (188 to 192 atoms): 75 to 232 s each on 16 vCPUs (AMD EPYC, AMD EPYC 9755, Intel Xeon 6975P-C).", "search for low forms with the learned potential PET-MAD and D3(BJ), 5 runs (188 to 192 atoms): 2,365 to 7,490 s each on 16 vCPUs (AMD EPYC).", "search for low forms with the learned potential PET-MAD and D3(BJ), 3 runs (188 to 192 atoms): 2,976 to 3,801 s each on 32 vCPUs (AMD EPYC).", "rev-vdW-DF2 single point in our DFT code, with a search for lower electronic states, 5 runs (188 to 192 atoms): 57 to 162 s each on 16 vCPUs (AMD EPYC, AMD EPYC 9755).", "RPBE single point in our DFT code, with a search for lower electronic states, 5 runs (188 to 192 atoms): 40 to 109 s each on 16 vCPUs (AMD EPYC, AMD EPYC 9755).", "HSE06-D3(BJ) single point in our DFT code, with a search for lower electronic states, 4 runs (188 to 192 atoms): 16 to 24 s each on one H200.", "ωB97M-V single point in our DFT code, with a search for lower electronic states, 4 runs (188 to 192 atoms): 45 to 52 s each on one H200.", "search for a molecule's low forms with the learned potential OrbMol-v2, 7 runs (2 to 7 atoms): 9 to 21 s each on 8 vCPUs (AMD EPYC).", "r²SCAN+rVV10 relaxation of a molecule in our DFT code, with the learned potential OrbMol-v2 choosing the steps, 7 runs (2 to 8 atoms): 12 to 19 s each on 16 vCPUs (AMD EPYC).", "r²SCAN+rVV10 single point of a molecule in our DFT code, with a search for lower electronic states, 7 runs (2 to 8 atoms): 29 to 37 s each on 8 vCPUs (AMD EPYC).", "rev-vdW-DF2 single point of a molecule in our DFT code, with a search for lower electronic states, 7 runs (2 to 8 atoms): 18 to 26 s each on 8 vCPUs (AMD EPYC).", "RPBE single point of a molecule in our DFT code, with a search for lower electronic states, 7 runs (2 to 8 atoms): 9 to 12 s each on 8 vCPUs (AMD EPYC).", "HSE06-D3(BJ) single point of a molecule in our DFT code, with a search for lower electronic states, 6 runs (2 to 5 atoms): 17 to 28 s each on 8 vCPUs (AMD EPYC).", "ωB97M-V single point of a molecule in our DFT code, with a search for lower electronic states, 6 runs (2 to 5 atoms): 56 to 99 s each on 8 vCPUs (AMD EPYC).", "HSE06-D3(BJ) single point in our DFT code, with a search for lower electronic states (188 atoms): 29 s on one H100.", "ωB97M-V single point in our DFT code, with a search for lower electronic states (188 atoms): 46 s on one H100.", "HSE06-D3(BJ) single point of a molecule in our DFT code, with a search for lower electronic states (8 atoms): 12 s on one H200.", "ωB97M-V single point of a molecule in our DFT code, with a search for lower electronic states (8 atoms): 17 s on one H100.", "r²SCAN+rVV10 single point of the bulk crystal in our DFT code, with a search for lower electronic states (8 atoms): 4 s on 16 vCPUs (AMD EPYC).", "rev-vdW-DF2 single point of the bulk crystal in our DFT code, with a search for lower electronic states (8 atoms): 4 s on 16 vCPUs (AMD EPYC).", "RPBE single point of the bulk crystal in our DFT code, with a search for lower electronic states (8 atoms): 3 s on 16 vCPUs (AMD EPYC).", "HSE06-D3(BJ) single point of the bulk crystal in our DFT code, with a search for lower electronic states (8 atoms): 42 s on 16 vCPUs (AMD EPYC).", "ωB97M-V single point of the bulk crystal in our DFT code, with a search for lower electronic states (8 atoms): 23 s on one H200."]}